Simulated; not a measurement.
{"formula": "Hf2Pd9In", "space_group": "P4/mmm", "property": "electric field gradients and quadrupole couplings", "method": {"name": "r²SCAN", "program": "our DFT code", "known_error": "In our tests on 74 crystals, 83 quadrupole couplings of various elements lay typically 10% from the measured ones, and within 25% four times in five, though small ones can be far off."}, "notes": ["The gradients are for atoms at rest. Vzz is the tensor's principal value of largest size. A coupling is the size of eQVzz/h, for the isotope's tabulated quadrupole moment Q (Stone, IAEA, INDC(NDS)-0833, 2021). A site's number counts its element's sites in the structure's order.", "Spin–orbit coupling is left out, which can move the gradients at and beside Hf and In. In our tests it moved some heavy elements' by next to nothing, and Bi's in Bi₂Se₃ by over half.", "At Pd1, Pd2, Pd3 and Pd4, a coarser mesh of k-points may change the gradient by up to a quarter, or by 0.04 × 10²¹ V/m² where it is small."], "caution": "Some of these results are doubtful; see the notes after them.", "values": {"sites": {"Hf": {"Vzz_1e21_V_per_m2": null}, "Pd1": {"Vzz_1e21_V_per_m2": -6.74, "asymmetry": 0.0, "isotope": "105Pd", "quadrupole_coupling_size_MHz": 107, "highest_NQR_line_MHz": 32.2}, "Pd2": {"Vzz_1e21_V_per_m2": -8.41, "asymmetry": 0.13, "isotope": "105Pd", "quadrupole_coupling_size_MHz": 134, "highest_NQR_line_MHz": 40.1}, "Pd3": {"Vzz_1e21_V_per_m2": -9.79, "asymmetry": 0.0, "isotope": "105Pd", "quadrupole_coupling_size_MHz": 156, "highest_NQR_line_MHz": 46.8}, "Pd4": {"Vzz_1e21_V_per_m2": -9.39, "asymmetry": 0.04, "isotope": "105Pd", "quadrupole_coupling_size_MHz": 150, "highest_NQR_line_MHz": 44.9}, "In": {"Vzz_1e21_V_per_m2": 1.43, "asymmetry": 0.0, "Vzz_axis": "along c", "isotope": "115In", "quadrupole_coupling_size_MHz": 26.7, "highest_NQR_line_MHz": 4.45}}}, "structure": {"cell": {"a": 3.987, "c": 11.967}, "sites": [["Hf", "2g", 0, 0, 0.3306], ["Pd", "1c", 0.5, 0.5, 0], ["Pd", "2e", 0, 0.5, 0.5], ["Pd", "2h", 0.5, 0.5, 0.335], ["Pd", "4i", 0, 0.5, 0.1711], ["In", "1a", 0, 0, 0]], "relaxed_in": "r²SCAN", "starting_structure": "a calculated one from the Alexandria database"}, "ground_state": {"method": "r²SCAN", "program": "our DFT code", "energy_above_hull_meV_per_atom": 0, "magnetic_order": "none"}, "notes_on_the_results": {"notes": ["In 10²¹ V/m², Vzz comes out as +0.21 (asymmetry 0.00) at Hf. That isn't given as a value, since it changes much with the k-points.", "By Löwdin's projections, In's p orbital along the axis of Vzz holds 0.68 electrons, and the two across it 0.66 each on average. These counts move charge from anions to cations, so they compare only between sites with like neighbours, and to about 0.03 electron. In our tests an imbalance of under 0.2 electron followed the gradient poorly.", "The gradient at Pd1, Pd2, Pd3 and Pd4 is what is left of large parts that cancel. In our repeats of gradients over 0.3 × 10²¹ V/m² that passed our other checks, our DFT code's and VASP's sizes differed by over a quarter at 3 of 36 sites of Pd and 12 of 55 of Pt."]}, "run_times": {"this_property": ["Our DFT code, r²SCAN single point with electric field gradients (12 atoms, 968 k-points): 15 s on 16 vCPUs (AMD EPYC).", "Our DFT code, r²SCAN single point with electric field gradients (12 atoms, 486 k-points): 26 s on 4 vCPUs (AMD EPYC).", "Our DFT code, r²SCAN single point (12 atoms, 486 k-points): 44 s on 4 vCPUs (AMD EPYC).", "Together these used 8.7 vCPU-minutes."]}}